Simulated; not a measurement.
{"formula": "Cr3FeAl2", "space_group": "P4mm", "property": "electric field gradients and quadrupole couplings", "method": {"name": "r²SCAN", "program": "dft", "known_error": "In our tests on 74 crystals, none a known magnet or with a U, 83 quadrupole couplings lay typically 10% from the measured ones, but small ones can be far off, and in four salts with nearly degenerate d orbitals Fe's Mössbauer splittings were mostly 1.6 to 3 times too large."}, "notes": ["The gradients are for atoms at rest. Vzz is the tensor's principal value of largest size. A coupling is the size of eQVzz/h, for the isotope's tabulated quadrupole moment Q (Stone, IAEA, INDC(NDS)-0833, 2021). A site's number counts its element's sites in the structure's order.", "The gradients are those of the magnetic state, whose order, uneven filling of the orbitals or slight distortion can give a site a gradient or an asymmetry that the structure's symmetry forbids. Where it makes a site's atoms differ, the largest is given. An NQR line leaves out the hyperfine field of that order, which would split it.", "The remaining notes are on the crystal's structure and ground state.", "r²SCAN puts the magnetic metals Cr, Fe and Co too low in energy beside many of their compounds, so one that has been made can seem unstable, most of all where that element is among its competing phases.", "r²SCAN can give a metal moments that are too large, or that the real one lacks, and can choose the wrong order.", "r²SCAN's large moments on Cr made several metals' volumes over 5% too large in our tests."], "caution": "Some of these results are doubtful; see the notes after them.", "structure": {"cell": {"a": 2.996, "c": 8.773}, "sites": [["Cr", "1a", 0, 0, 0], ["Cr", "1a", 0, 0, 0.3492], ["Cr", "1b", 0.5, 0.5, 0.4943], ["Fe", "1b", 0.5, 0.5, 0.8504], ["Al", "1a", 0, 0, 0.6849], ["Al", "1b", 0.5, 0.5, 0.1675]], "relaxed_in": "r²SCAN", "starting_structure": "a guess, made by putting other elements into another crystal's structure, and relaxing or resizing it with learned potentials"}, "values": {"sites": {"Cr1": {"Vzz_1e21_V_per_m2": -0.82, "asymmetry": 0.0, "isotope": "53Cr", "quadrupole_coupling_size_MHz": 2.98, "highest_NQR_line_MHz": 1.49}, "Cr2": {"Vzz_1e21_V_per_m2": -0.76, "asymmetry": 0.0, "isotope": "53Cr", "quadrupole_coupling_size_MHz": 2.74, "highest_NQR_line_MHz": 1.37}, "Cr3": {"Vzz_1e21_V_per_m2": -2.02, "asymmetry": 0.0, "isotope": "53Cr", "quadrupole_coupling_size_MHz": 7.33, "highest_NQR_line_MHz": 3.66}, "Fe": {"Vzz_1e21_V_per_m2": -1.67, "asymmetry": 0.0}, "Al1": {"Vzz_1e21_V_per_m2": -1.22, "asymmetry": 0.0, "Vzz_axis": "along c (towards a neighbouring Cr)", "isotope": "27Al", "quadrupole_coupling_size_MHz": 4.34, "highest_NQR_line_MHz": 1.3}, "Al2": {"Vzz_1e21_V_per_m2": -0.67, "asymmetry": 0.0, "Vzz_axis": "along c (along its bonds to Cr and Fe)", "isotope": "27Al", "quadrupole_coupling_size_MHz": 2.37, "highest_NQR_line_MHz": 0.71}}}, "ground_state": {"method": "r²SCAN", "program": "dft", "energy_above_hull_meV_per_atom": 130, "magnetic_order": "ferrimagnetic"}, "notes_on_the_results": {"notes": ["By Löwdin's projections, Al1's p orbital along the axis of Vzz holds 0.96 electrons, and the two across it 0.83 each on average; Al2's p orbital along the axis of Vzz holds 0.90 electrons, and the two across it 0.79 each on average. These counts move charge from anions to cations, so they compare only between sites with like neighbours, and to about 0.03 electron. In our tests an imbalance of under 0.2 electron followed the gradient poorly.", "At Cr1, Cr2, Cr3 and Fe, a coarser mesh of k-points may change the gradient by up to a quarter, or by 0.04 × 10²¹ V/m² where it is small."]}, "run_times": {"this_property": ["r²SCAN single point with electric field gradients, 2 runs (6 atoms, spin-polarised): 46 s (2,250 k-points) and 67 s (5,054 k-points) on 16 vCPUs (AMD EPYC).", "r²SCAN single point (6 atoms, 1,152 k-points, spin-polarised): 95 s on 4 vCPUs (AMD EPYC).", "Together these used 36 vCPU-minutes."]}}